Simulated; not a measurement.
{"formula": "FePt6In", "space_group": "P4/mmm", "property": "plasma frequency and Fermi velocity", "method": {"name": "r²SCAN", "program": "The DFT code and BoltzTraP2 26.3.1", "known_error": "In our tests on 28 metals, its plasma frequencies missed the measured ones by 13% in the median and were mostly too high, most of all in the magnets Fe and FeSn, at 1.7 and 2.6 times the measured."}, "notes": ["BoltzTraP2 interpolated the bands from 2556 irreducible k-points. The sums over the Fermi surface are at 300 K, without spin–orbit coupling. The plasma frequency is Drude's, unscreened. All electrons are taken to have one mean free path λ, which isn't calculated. Correlations that make electrons heavier are left out.", "These are the figures of the magnetic order that is given, and can change much with that order.", "The remaining notes are on the crystal's structure and ground state.", "r²SCAN can give a metal moments that are too large, or that the real one lacks, and can choose the wrong order."], "caution": "The crystal's structure or ground state is in some doubt; see the notes after the results.", "structure": {"cell": {"a": 3.945, "c": 7.928}, "sites": [["Fe", "1a", 0, 0, 0], ["Pt", "1c", 0.5, 0.5, 0], ["Pt", "1d", 0.5, 0.5, 0.5], ["Pt", "4i", 0, 0.5, 0.2385], ["In", "1b", 0, 0, 0.5]], "relaxed_in": "r²SCAN", "starting_structure": "a calculated one from the Alexandria database"}, "values": {"plasma_frequency_eV": 3.73, "rms_fermi_velocity_1e5_m_per_s": 3.44, "resistivity_times_mean_free_path_1e-16_ohm_m2": 13.4, "lowest_plasma_frequency_eV": 3.41, "highest_plasma_frequency_eV": 3.88, "resistivity_times_mean_free_path_along_best_axis_1e-16_ohm_m2": 12.3, "resistivity_times_mean_free_path_along_worst_axis_1e-16_ohm_m2": 16.3}, "ground_state": {"method": "r²SCAN", "program": "dft", "energy_above_hull_meV_per_atom": 0, "magnetic_order": "antiferromagnetic", "kind_of_order_is_decided_in_this_method": false}, "notes_on_the_results": {"notes": ["The plasma frequency is 3.88 eV in the ab plane and 3.41 along c, with a root mean square of 3.73. On their own k-mesh, these sums have 0.69 states per eV and atom at the Fermi level.", "The resistivity times λ is 12.3 × 10⁻¹⁶ Ω m² in the ab plane and 16.3 along c, with a harmonic mean of 13.4.", "The remaining notes are on the crystal's structure and ground state.", "The magnetic order is undecided, since the lowest states are too close to rank with confidence."]}, "run_times": {"this_property": ["r²SCAN single point with band energies, 19 runs (16 atoms, 400 k-points, spin-polarised): from 42 s (bands at 63 k-points) to 1.7 min (bands at 320 k-points) on 16 vCPUs (AMD EPYC), summing to 25 min.", "BoltzTraP2, band interpolation and Boltzmann transport, 5 runs (16 atoms, 20 bands): from 5 s (63 irreducible k-points) to 36 s (2,556 irreducible k-points) on 4 vCPUs (AMD EPYC), summing to 61 s.", "Together these used 6.7 vCPU-hours."]}}